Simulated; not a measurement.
{"formula": "Y2AgSe", "space_group": "R-3m", "property": "optical response and colour of a metal", "method": {"name": "r²SCAN+rVV10", "program": "dft", "known_error": "In our tests on 21 metals, its reflectance near 633 nm missed the measured one by 4 percentage points in the median, but by 19 to 28 in copper, TiN and AuAl₂, and in an earlier test by 38 in VN."}, "notes": ["The spectrum is that of independent particles, without local fields or spin–orbit coupling. The free electrons' damping isn't calculated, but taken as 0.1 eV. The transitions between bands are smeared by 0.1 eV, and their lifetimes, which would smooth peaks and dips, are left out.", "A reflectance is a flat surface's at normal incidence, and the colour is that of its mirror reflection in daylight. They and ε are means over polarisations. The film is free-standing and has that mean ε, and the sunlight is AM1.5G. The sphere is far smaller than the wavelength, and a value for a range is a mean over photon energy. The dip is the lowest clear local minimum from 390 to 750 nm, and its place is only rough.", "r²SCAN+rVV10 puts the filled d bands of Ag too high, so any transitions from them begin too low, in a true metal by some tenths of an eV.", "The lowest plasmon is taken as the first energy at which ε₁ rises through zero with an ε₂ under 2, or under 5 if that zero is sharp. The strongest peak of energy loss can lie far higher. Over 8 eV ε₁ often grazes zero, so the plasmon can be many eV wide, and another zero could have counted. Its energy hasn't been tested against measurement."], "caution": "The crystal's structure or ground state is in some doubt; see the notes after the results.", "values": {"unscreened_plasma_energy_of_free_electrons_eV": 3.32, "least_unscreened_plasma_energy_over_polarisations_eV": 3.06, "polarisation_of_plasmon_and_onset": "across c", "lowest_plasmon_eV": 12.59, "interband_onset_eV": null, "reflectance_percent": {"450 nm": 34, "550 nm": 32, "633 nm": 32, "650 nm": 34}, "permittivity_at_633_nm": {"ε1": 1.4, "ε2": 6.2}, "dip_in_reflectance": {"wavelength_nm": 580, "reflectance_percent": 29}, "interband_ε2": {"0.5 eV": 53, "0.75 eV": 43, "1 eV": 27, "1.25 eV": 13, "1.5 eV": 5.8, "2 eV": 6.1, "3 eV": 6.2, "5 eV": 8.3}, "colour_CIELAB": {"L*": 64, "a*": -4, "b*": -2, "C*": 5}, "sunlight_absorbed_by_an_opaque_piece_percent": 50, "daylight_through_a_10_nm_film_percent": 49, "width_of_hyperbolic_range_eV": 0.0, "absorption_of_a_small_sphere_in_water_um2_per_um3": {"400 to 700 nm": 24, "700 to 1350 nm": 13}, "mean_interband_ε2_from_800_to_2500_nm": 28}, "structure": {"cell": {"a": 3.973, "c": 21.914}, "sites": [["Y", "6c", 0, 0, 0.247], ["Ag", "3a", 0, 0, 0], ["Se", "3b", 0, 0, 0.5]], "relaxed_in": "r²SCAN+rVV10", "starting_structure": "a calculated one from the Alexandria database"}, "ground_state": {"method": "r²SCAN+rVV10", "program": "dft", "energy_above_hull_meV_per_atom": 93, "magnetic_order": "none"}, "notes_on_the_results": {"notes": ["The free electrons' plasma energy is 3.32 eV (3.4 across c and 3.1 along c). The plasmon is given for light polarised across c, where the crystal conducts best. That polarisation's ε₁ first rises through zero at 1.70 eV, but with an ε₂ of 5.0 that is too damped to count as a plasmon. With such a loss a zero counts only if its width is under a fifth of its energy, and this one's width is 0.45 eV. The lowest zero that is sharp, or has little loss, is the plasmon at 12.59 eV.", "Up to 8 eV, the mean ε₂ of the transitions between bands has local peaks of 56 at 0.6 eV, 10 at 2.4 eV and 10 at 5.2 eV. For light polarised across c, the ε₂ of the transitions between bands is already over 1 at 0.3 eV, the lowest energy that is looked at, so no onset is given. A clear window, in which it stays under 1 just above the plasmon, is looked for only where the plasmon lies under 5 eV.", "At 633 nm, by axis, ε is 2.6 + 6.9i across c and −1.2 + 4.8i along c. Depending on the polarisation, it reflects 30% across c and 37% along c, a contrast of 6 points by the unrounded values.", "Between 0.5 and 5 eV, a small sphere of it in water absorbs with its most prominent peak at 1.60 eV, where its cross-section for each volume is 31 μm² per μm³ and ε is −2.6 + 4.7i for the polarisation that absorbs most. The sphere's plasmon needs ε₁ near −3.5 and a small ε₂.", "From 6.39 eV to 7.33 eV, ε₁ is negative for one polarisation and positive for another, and that is the widest of several such stretches. But to count as hyperbolic it has to be larger in size than ε₂ in both, and no such range is 0.05 eV wide. Within that stretch it comes nearest at 6.96 eV, where ε is −1.1 + 5.8i across c and 1.4 + 7.6i along c.", "The remaining notes are on the crystal's structure and ground state.", "The crystal lies 93 meV per atom above another structure of this formula, one from Alexandria in space group Cmcm."]}, "run_times": {"this_property": ["r²SCAN+rVV10 single point with independent-particle optics (4 atoms, 722 k-points, 361-point k-mesh for the optics, 68 bands, k·p interpolation between the k-points): 36 s on 4 vCPUs (Intel Xeon)."]}}